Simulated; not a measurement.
{"formula": "W2Cr", "space_group": "I4/mmm", "property": "Bader charges", "method": {"name": "r²SCAN, with Bader's analysis of the density", "program": "our DFT code", "known_error": "In our tests on over 100 crystals, our DFT code's and VASP's mean charges of an element differed by 0.01 e in the median, and by about 0.3 e at most, in perchlorates, where our DFT code's match a calculation with all the electrons."}, "notes": ["A Bader charge is not an oxidation state: in a salt it's usually smaller, and in an alloy it also counts how the atoms share the space.", "Our own script averages the atoms' charges, and gives any maximum of the density on a bond between two like atoms of a non-metal or metalloid to those atoms.", "Electrons between the atoms, as in an electride, count as an atom's unless the density has a maximum there.", "The values leave out spin–orbit coupling.", "The remaining notes are on the crystal's structure and ground state.", "r²SCAN puts the magnetic metals Cr, Fe and Co too low in energy beside many of their compounds, so one that has been made can seem unstable, most of all where that element is among its competing phases."], "values": {"mean_charges_e": {"W": -0.15, "Cr": 0.3}, "mean_basin_volumes_Å3": {"W": 16.3, "Cr": 10.9}}, "structure": {"cell": {"a": 3.072, "c": 9.199}, "sites": [["W", "4e", 0, 0, 0.3382], ["Cr", "2a", 0, 0, 0]], "relaxed_in": "r²SCAN", "starting_structure": "a calculated one from the Alexandria database"}, "ground_state": {"method": "r²SCAN", "program": "our DFT code", "energy_above_hull_meV_per_atom": 146, "magnetic_order": "none"}, "run_times": {"this_property": ["Our DFT code, r²SCAN single point with Bader charges (3 atoms, 4,500 k-points): 30 s on 4 vCPUs (Intel Xeon)."]}}